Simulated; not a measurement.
{"material": "amorphous HfAl₂O₅", "defect": "Zr in place of Al", "method": "These results are calculated by density functional theory, in the hybrid HSE06 unless a key names another functional. The film is modelled by 6 periodic cells, with no surface, which were chosen from 8 for a low energy and a wide gap. First the learned potential PET-MAD-S 1.6 quenched them from the melt at about 70 K/ps, with springs to keep hot anions from pairing. r²SCAN then aged each by keeping whichever of over 100 local disturbances lowered it, and r²SCAN+rVV10 relaxed it to zero stress. Plain r²SCAN then relaxed its atoms once more. Each site is a random Al atom of a cell. The film only relaxes about the defect, and isn't melted or annealed with it, so an impurity that was there during growth may be bonded otherwise. Our plane-wave PAW DFT code relaxed each charge at fixed volume and spin, first in r²SCAN (500 eV) from distorted starts and from the neighbouring charges' structures, and then in HSE06 (450 eV) from the best of those, at the k-point (¼, ¼, ¼), with Γ too for the band edges. Spin–orbit coupling and zero-point motion are left out. Charged cells have Kumagai and Oba's correction, and vertical levels that of Gake et al., both in our own code, with the film's dielectric constants from perturbation theory in r²SCAN, at Γ in one to three of its cells. A carrier that is trapped away from the defect gets a point charge of its own, even in a neutral cell. With a distant carrier the correction is rough, and can be off by more than the error stated below.", "known_error": "In our tests, mostly on vacancies, H and main-group guests in oxides and nitrides, a site's thermodynamic level in HSE06 moved by 0.05 eV in VASP at the same structures (root mean square), by 0.2 in a cell four times as large, and by 0.2 with 60% more starts, which moved a mean of six sites by 0.1. Most hardly moved, and a few by 1 eV or more. Those starts moved HSE06's vertical levels by 0.4 eV, and formation energies in both HSE06 and r²SCAN by 0.2, apart from two sites in Si₃N₄. Where we compared them, HSE06's gaps of such cells lay from about 1.5 eV under measured ones (SiO₂ and AlN) to about 1 over (Nb₂O₅), so whether a level near an edge is in a real film's gap isn't settled.", "check_against_measurements": "In HSE06, eleven vertical levels in amorphous oxides were 0.9 eV from measured absorption, photoemission and detrapping energies (root mean square), which misses our bar of 0.6, though an absorption also has the attraction that these leave out. The error in a change was 1.2 eV, against 2.1 for predicting none. HSE06's thermodynamic levels in two silicate glasses failed against redox potentials in melts: under 80% of pairs were in order, and changes were worse than predicting none. A melt compensates each charge and these cells don't, and the errors follow the defect's charge, by about 1 eV for each unit.", "definitions": "A level is the Fermi level at which two relaxed charges are equal in energy, whatever barrier lies between them. A vertical level keeps the atoms of its first charge, and has no attraction between electron and hole. Each method's edges are its own highest filled and lowest empty levels of the same cell with nothing added. They can be tail states, and they and the film's own traps can lie on the miscoordinated atoms that a fast quench leaves. U is the level at which a charge gains an electron less that at which it loses one. It is given only at sites where every carrier is on or beside the defect, and the spin on the Zr changes in both steps with no bond between anions made or broken, so its mean needn't be the difference of the mean levels. A carrier counts as spread if under about half of it lies in a sphere of 15 atoms' volume. So small a cell can't hold a shallow, hydrogen-like state. A state with no unpaired electron is spin-restricted. Each method has its own state of each charge, which is the lowest that it found, except that one with a spread carrier has to be 0.7 eV lower to count, and one with a carrier trapped elsewhere 0.5 eV. Charges that weren't tried can be lower, as the film itself can trap further carriers. A bond is any contact within 0.45 Å of the covalent radii's sum that no third atom bridges at over 80°. But two cations, or two anions, that have two N or O neighbours in common count as bonded only if they share a filled orbital near the gap. Formation energies have the Fermi level at the method's own valence edge, and exchange atoms with ω-Zr and fcc Al. They leave out what the glass itself gained, where undoing the defect shows a gain. If the Zr held all the change, its formal valence would be the charge plus 3.", "charges_tried": ["+1", "0", "−1"], "sites": 6, "levels": [{"charges": "+1/0", "above_valence_edge_in_hse06_ev": {"mean": 4.72, "standard_deviation": 0.17, "sites": 6}, "below_conduction_edge_in_hse06_ev": {"mean": 1.01, "standard_deviation": 0.2, "sites": 6}, "above_valence_edge_by_site_in_hse06_ev": [4.64, 4.78, 4.74, 4.67, 5.0, 4.47], "above_valence_edge_in_r2scan_ev": {"mean": 3.83, "standard_deviation": 0.14, "sites": 6}}, {"charges": "0/−1", "above_valence_edge_in_hse06_ev": {"mean": 4.93, "standard_deviation": 0.27, "sites": 6}, "below_conduction_edge_in_hse06_ev": {"mean": 0.8, "standard_deviation": 0.22, "sites": 6}, "above_valence_edge_by_site_in_hse06_ev": [5.26, 4.96, 5.16, 4.97, 4.64, 4.6], "above_valence_edge_where_all_carriers_are_on_or_beside_the_defect_in_hse06_ev": {"mean": 4.87, "standard_deviation": 0.24, "sites": 5}, "above_valence_edge_in_r2scan_ev": {"mean": 4.08, "standard_deviation": 0.22, "sites": 6}, "notes_on_hse06": ["At 1 of the 6 sites a carrier lies mainly on the film's atoms beyond the defect's first neighbours at charge −1, in a trap that the film has anyway or that the defect made."]}, {"charges": "+1/−1", "above_valence_edge_in_hse06_ev": {"mean": 4.83, "standard_deviation": 0.15, "sites": 6}, "below_conduction_edge_in_hse06_ev": {"mean": 0.91, "standard_deviation": 0.13, "sites": 6}, "above_valence_edge_by_site_in_hse06_ev": [4.95, 4.87, 4.95, 4.82, 4.82, 4.54], "above_valence_edge_where_all_carriers_are_on_or_beside_the_defect_in_hse06_ev": {"mean": 4.8, "standard_deviation": 0.15, "sites": 5}, "above_valence_edge_in_r2scan_ev": {"mean": 3.96, "standard_deviation": 0.11, "sites": 6}, "notes_on_hse06": ["At 1 of the 6 sites a carrier lies mainly on the film's atoms beyond the defect's first neighbours at charge −1, in a trap that the film has anyway or that the defect made."]}], "vertical_levels": [{"from_charge": "+1", "to_charge": "0", "above_valence_edge_in_hse06_ev": {"mean": 5.95, "standard_deviation": 0.21, "sites": 3}, "below_conduction_edge_in_hse06_ev": {"mean": -0.16, "standard_deviation": 0.21, "sites": 3}, "above_valence_edge_by_site_in_hse06_ev": [5.89, 6.18, null, null, null, 5.77], "notes_on_hse06": ["At 2 of the 6 sites it lies within the conduction band.", "At 3 of the 6 sites there is no value, as a carrier lay away from the defect, the orbital nearest the gap wasn't the defect's, the changed state wasn't found on it, or a calculation failed. The mean leaves such sites out."]}, {"from_charge": "0", "to_charge": "+1", "above_valence_edge_in_hse06_ev": {"mean": 3.22, "standard_deviation": 0.32, "sites": 6}, "below_conduction_edge_in_hse06_ev": {"mean": 2.51, "standard_deviation": 0.31, "sites": 6}, "above_valence_edge_by_site_in_hse06_ev": [3.38, 2.96, 3.5, 3.28, 3.52, 2.71]}, {"from_charge": "0", "to_charge": "−1", "above_valence_edge_in_hse06_ev": {"mean": 5.79, "sites": 1}, "below_conduction_edge_in_hse06_ev": {"mean": -0.28, "sites": 1}, "above_valence_edge_by_site_in_hse06_ev": [null, null, null, null, null, 5.79], "notes_on_hse06": ["At 5 of the 6 sites there is no value, as a carrier lay away from the defect, the orbital nearest the gap wasn't the defect's, the changed state wasn't found on it, or a calculation failed. The mean leaves such sites out.", "At 1 of the 6 sites it lies within the conduction band."]}, {"from_charge": "−1", "to_charge": "0", "above_valence_edge_in_hse06_ev": {"mean": 3.43, "standard_deviation": 0.65, "sites": 5}, "below_conduction_edge_in_hse06_ev": {"mean": 2.25, "standard_deviation": 0.62, "sites": 5}, "above_valence_edge_by_site_in_hse06_ev": [null, 3.85, 4.2, 3.34, 2.5, 3.25], "notes_on_hse06": ["At 1 of the 6 sites there is no value, as a carrier lay away from the defect, the orbital nearest the gap wasn't the defect's, the changed state wasn't found on it, or a calculation failed. The mean leaves such sites out."]}], "u_by_charge_in_hse06_ev": {"0": {"mean": 0.13, "standard_deviation": 0.3, "sites": 5}}, "states_in_hse06": [{"charge": "+1", "sites_where_it_is_the_lowest_of_the_charges_tried_somewhere_in_the_gap": 6, "sites_by_unpaired_electrons": {"0": 6}, "bonds_of_the_added_Zr": {"O": {"mean_number": 5.7, "mean_length_angstrom": 2.1}}, "formation_energy_in_r2scan_ev": {"mean": -2.72, "standard_deviation": 0.42, "sites": 6}}, {"charge": "0", "sites_by_where_its_carriers_lie": {"on or beside the defect": 6}, "sites_where_it_is_the_lowest_of_the_charges_tried_somewhere_in_the_gap": 5, "sites_by_unpaired_electrons": {"1": 6}, "sites_by_element_with_most_spin": {"Zr": 6}, "spin_on_the_added_Zr_where_the_state_has_unpaired_electrons": {"mean": 0.5, "standard_deviation": 0.13, "sites": 6}, "bonds_of_the_added_Zr": {"O": {"mean_number": 5.5, "mean_length_angstrom": 2.17}}, "formation_energy_in_r2scan_ev": {"mean": 1.11, "standard_deviation": 0.41, "sites": 6}}, {"charge": "−1", "sites_by_where_its_carriers_lie": {"on or beside the defect": 5, "some trapped elsewhere in the film": 1}, "sites_where_it_is_the_lowest_of_the_charges_tried_somewhere_in_the_gap": 6, "sites_by_unpaired_electrons": {"0": 4, "2": 2}, "sites_by_element_with_most_spin": {"Zr": 2}, "the_guests_spin_and_bonds_are_of": "the 5 of these sites with no carrier elsewhere", "spin_on_the_added_Zr_where_the_state_has_unpaired_electrons": {"mean": 0.94, "sites": 1}, "bonds_of_the_added_Zr": {"O": {"mean_number": 5.2, "mean_length_angstrom": 2.17}, "Hf": {"mean_number": 0.4, "mean_length_angstrom": 2.83}, "Al": {"mean_number": 0.2, "mean_length_angstrom": 3.38}}, "formation_energy_in_r2scan_ev": {"mean": 5.19, "standard_deviation": 0.44, "sites": 6}}], "film": {"cells": 6, "atoms_in_a_cell": {"Al": 28, "Hf": 14, "O": 70}, "atoms_of_all_its_cells_by_number_of_bonds_in_r2scan": {"Al": {"4": 67, "5": 84, "6": 17}, "Hf": {"5": 4, "6": 35, "7": 39, "8": 6}, "O": {"2": 12, "3": 315, "4": 93}}, "density_in_r2scan_rvv10_g_per_cm3": 5.79, "static_dielectric_constant_in_r2scan": 13.41, "electronic_dielectric_constant_in_r2scan": 3.41, "gap_in_hse06_ev": 5.73, "gap_in_r2scan_ev": 4.59, "cells_found_to_trap_one_hole_stably_with_nothing_added_in_hse06": "6 of 6", "level_of_that_hole_above_valence_edge_in_hse06_ev": {"mean": 0.83, "standard_deviation": 0.22, "sites": 6}, "cells_found_to_trap_one_electron_stably_with_nothing_added_in_hse06": "6 of 6", "level_of_that_electron_above_valence_edge_in_hse06_ev": {"mean": 5.22, "standard_deviation": 0.3, "sites": 6}}, "run_times": ["a batch of r²SCAN relaxations in our DFT code, 79 runs (112 atoms): 14 to 672 s each on 16 vCPUs (AMD EPYC).", "a batch of r²SCAN single points in our DFT code, 6 runs (112 atoms): 10 to 14 s each on 16 vCPUs (AMD EPYC).", "a batch of HSE06 relaxations in our DFT code, 35 runs (112 atoms): 98 to 2,500 s each on 16 vCPUs (AMD EPYC).", "a batch of HSE06 single points in our DFT code, 12 runs (112 atoms): 27 to 783 s each on 16 vCPUs (AMD EPYC)."]}